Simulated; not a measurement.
{"material": "VSi₂ on InAlP₂(001)", "family": "semiconductors under one contact", "design": {"semiconductor": "InAlP2", "face": "(001)", "contact": "VSi2"}, "name": "VSi₂ on InAlP₂(001)", "semiconductor": "InAlP2", "semiconductor_face": "(001)", "contact": "VSi2", "contact_structure": "CrSi₂ type", "contact_space_group": "P6_222", "spin": "none, so any magnetic order is left out", "terminating_element": null, "segregated_element": null, "method": "Periodic cells of alternating semiconductor and contact, each with two interfaces and its own orientation of the contact, which takes the strain. The learned potential PET-MAD chose each cell's endings and arrangement. Our DFT code then relaxed all but the semiconductor's middle in r²SCAN (PAW, 480 eV). A barrier joins r²SCAN's Fermi level to the bulk's HSE06 band edges through the electrostatic potential in that middle, with spin–orbit coupling in the valence edge. It and the interface energy are means of the cell's two interfaces. The interface energy is against the bulk semiconductor and the strained contact, whose strain energy is the learned potential's, at the chemical potentials given, which are in the middle of any range that is left free, and against the pure element for any added atoms. That with no reservoir has each cell at the potentials that favour it least, of those that the two crystals allow with the difference between the two mixed elements held as given. A relaxation has settled once its forces are under 0.12 eV/Å and the next step promises under 0.03 eV, or once they are under 0.35 eV/Å and two steps have gained under 0.03 eV.", "check_against_measurements": {"summary": "The calculated electron barriers were compared with 84 published values, for cleanly laid metals and a few silicides on 16 semiconductors, and their difference between two semiconductors under one contact was 0.42 eV off (root mean square), or 0.38 eV without two partly finished cases. Diamond, SiC, GaN and ZnO were then set aside, as their barriers had been 0.6 to 1.2 eV off in separate checks of changing the contact, and on the other eleven it was 0.30 eV off, against 0.58 eV for predicting none, with barriers that were 0.16 eV too low on average, and nearly 0.4 eV on ZnS, ZnTe and CdTe. The difference between two contacts on one III–V crystal was worse than predicting none, and so was that between two nitrides or other such compounds on Si or Ge. On Ge, counting a later comparison, six of the seven contacts that were calculated under 0.35 eV measure 0.49 to 0.60. The ordered alloys, InAs, GaSb, AlSb, AlP, BP, BAs, BeTe, CdSe, the polar faces of CdS, compound contacts on any of these but Si and Ge, hole barriers, interface energies and the effect of changing the face are unchecked.", "properties": {"electron barrier": {"bar": "missed, with an error in a change of 0.42 eV, against a bar of 0.40 and 1.50 for predicting no change, once two partly finished cases are counted", "least_change_taken_as_resolved": "0.45 eV"}}, "failed": {"a barrier's change between two contacts on one III–V crystal": "an error in a change of 0.22 eV, against a bar of 0.40 and 0.17 for predicting no change", "a barrier's change between two nitrides or other such compounds on Si or Ge": "an error in a change of 0.36 eV, against a bar of 0.40 and 0.26 for predicting no change"}}, "notes": ["with one cell, the barrier is that of the arrangement found, and another search could give a different one", "every interface is clean and at 0 K; the search lets the outer 3 to 4 Å of each crystal mix, which for a reactive metal can take up most or all of the contact, as that may be only 11 Å thick", "the search is short and can miss the lowest arrangement, and the barriers have no image lowering or band bending", "the k-mesh is shifted to leave out the zone's centre, so states at a band's very edge aren't sampled; a negative barrier means that the Fermi level lies in the band, and its size is rough", "VASP supplied the band edges' small steps from the k-mesh to the true extrema, and the spin–orbit shift", "the two mixed elements' chemical potentials differ as the energies of formation of InP and AlP do, or as nearly as the contact allows", "InAlP₂ is an ordered crystal, which stands for the alloy with equal parts"], "caution": "Some of these results are doubtful; see the notes after them.", "electron_barrier_eV": 1.23, "hole_barrier_eV": 1.0, "hse06_band_gap_eV": 2.23, "interface_energy_J_per_m2": 1.43, "interface_energy_with_no_reservoir_J_per_m2": 1.61, "values_are": "means over the cells", "cells_without_a_result": 0, "barrier_standard_error_eV": 0.14, "barrier_standard_error_is": "from the 0.14 eV by which such a contact's cells usually scatter", "chemical_potentials_against_the_elements_eV": {"In": -0.36, "Al": -1.1, "P": -0.36, "V": -0.7, "Si": -0.35}, "cells": [{"contact_face": "(0001)", "contact_strains_percent": [6.3, 2.2], "area_angstrom2": 96.6, "formula": "Al24In24P52Si80V41", "electron_barrier_eV": 1.23, "hole_barrier_eV": 1.0, "interface_energy_J_per_m2": 1.43, "rough_electron_barriers_at_the_semiconductors_upper_and_lower_faces_from_the_field_in_its_middle_eV": [1.11, 1.35], "k_mesh": [4, 2, 1], "largest_force_eV_per_angstrom": 0.071, "relaxation_settled": true, "thickest_mixed_layer_angstrom": 0.0, "contact_atoms": 121, "contact_atoms_over_3.6_angstrom_from_the_semiconductors": 90, "structure_from_the_learned_potential": {"lattice_angstrom": [[-8.024, 0.0, 0.0], [-4.012, -12.035, 0.0], [-4.192, -4.186, 40.43]], "species": ["V", "V", "V", "V", "V", "Si", "Si", "Si", "Si", "Si", "Si", "Si", "Si", "Si", "Si", "Si", "Si", "Si", "Si", "Si", "Si", "Si", "Si", "V", "V", "V", "V", "Si", "Si", "V", "P", "P", "P", "P", "In", "In", "In", "In", "In", "In", "P", "P", "P", "P", "P", "P", "Al", "Al", "Al", "Al", "Al", "Al", "P", "P", "P", "P", "P", "P", "In", "In", "In", "In", "In", "In", "P", "P", "P", "P", "P", "P", "Al", "Al", "Al", "Al", "Al", "Al", "P", "P", "P", "P", "P", "P", "In", "In", "In", "In", "In", "In", "P", "P", "P", "P", "P", "P", "Al", "Al", "Al", "Al", "Al", "Al", "P", "P", "P", "P", "P", "P", "In", "In", "In", "In", "In", "In", "P", "P", "P", "P", "P", "P", "Al", "Al", "Al", "Al", "Al", "Al", "P", "P", "P", "P", "V", "P", "P", "Si", "Si", "Si", "V", "Si", "Si", "Si", "Si", "Si", "V", "Si", "V", "Si", "V", "V", "Si", "V", "Si", "V", "V", "Si", "V", "V", "Si", "Si", "Si", "Si", "Si", "Si", "Si", "Si", "Si", "Si", "Si", "Si", "Si", "Si", "Si", "Si", "Si", "V", "V", "V", "V", "V", "V", "V", "V", "V", "V", "Si", "Si", "Si", "Si", "Si", "Si", "Si", "Si", "Si", "Si", "Si", "Si", "Si", "Si", "Si", "Si", "Si", "Si", "Si", "Si", "V", "V", "V", "V", "V", "Si", "Si", "Si", "Si", "Si", "Si", "Si", "Si", "Si", "Si", "V", "V", "V", "V", "V"], "cartesian_positions_angstrom": [[-10.025, -7.238, -14.71], [-6.02, -4.781, -14.708], [-6.017, 0.008, -14.667], [-6.021, -9.621, -14.662], [-2.0, -2.396, -14.661], [-3.342, -4.788, -14.672], [-4.678, -7.229, -14.672], [-7.372, -7.269, -14.668], [-8.67, -4.745, -14.665], [-3.342, -9.644, -14.648], [-4.676, -2.373, -14.645], [-8.684, -9.595, -14.642], [-7.36, -2.418, -14.64], [-3.356, -0.022, -14.623], [-4.666, -11.991, -14.623], [-4.716, -5.022, -12.666], [-3.3, -7.004, -12.665], [-7.297, -5.025, -12.654], [-8.741, -6.988, -12.655], [-4.673, -9.904, -12.609], [-3.346, -2.118, -12.605], [-7.362, -9.924, -12.604], [-8.678, -2.088, -12.601], [-2.007, -4.87, -12.601], [-6.014, -7.146, -12.602], [-10.03, -9.734, -12.578], [-6.015, -2.277, -12.578], [-11.324, -12.016, -12.499], [-4.72, 0.001, -12.492], [-6.017, -12.027, -12.472], [-8.065, -3.638, -11.128], [-7.994, -8.385, -11.127], [-3.981, -3.643, -11.109], [-4.041, -8.381, -11.11], [-6.017, -6.24, -9.975], [-2.012, -5.791, -9.975], [-6.009, -10.566, -9.88], [-6.021, -1.751, -9.882], [-10.026, -10.272, -9.88], [-2.014, -1.46, -9.881], [-8.024, -6.011, -8.351], [-4.013, -6.013, -8.345], [-7.997, -10.101, -8.277], [-8.046, -1.921, -8.279], [-4.025, -10.107, -8.272], [-3.996, -1.916, -8.274], [-8.022, -3.996, -7.047], [-8.019, -8.026, -7.046], [-4.01, -3.994, -7.045], [-4.007, -8.029, -7.043], [-8.024, 0.002, -6.909], [-8.02, -12.025, -6.909], [-10.025, -8.032, -5.725], [-2.004, -4.011, -5.724], [-6.014, -8.024, -5.723], [-6.016, -4.003, -5.726], [-10.027, -12.036, -5.653], [-6.015, -12.036, -5.646], [-10.03, -10.03, -4.14], [-2.006, -6.018, -4.14], [-6.018, -10.03, -4.14], [-6.018, -6.018, -4.14], [-6.018, -2.006, -4.14], [-2.006, -2.006, -4.14], [-8.024, -10.03, -2.588], [-8.024, -6.018, -2.588], [-4.012, -10.03, -2.588], [-4.012, -6.018, -2.588], [-4.012, -2.006, -2.588], [-8.024, -2.006, -2.588], [-8.024, -8.024, -1.294], [-8.024, -4.012, -1.294], [-4.012, -8.024, -1.294], [-4.012, -4.012, -1.294], [-8.024, -12.035, -1.294], [0.0, 0.0, -1.294], [-10.03, -8.024, 0.0], [-2.006, -4.012, 0.0], [-6.018, -8.024, 0.0], [-6.018, -4.012, 0.0], [-10.03, -12.035, 0.0], [-6.018, -12.035, 0.0], [-10.03, -10.03, 1.552], [-2.006, -6.018, 1.552], [-6.018, -10.03, 1.552], [-6.018, -6.018, 1.552], [-6.018, -2.006, 1.552], [-2.006, -2.006, 1.552], [-8.024, -10.03, 3.104], [-8.024, -6.018, 3.104], [-4.012, -10.03, 3.104], [-4.012, -6.018, 3.104], [-4.012, -2.006, 3.104], [-8.024, -2.006, 3.104], [-8.024, -8.024, 4.398], [-8.024, -4.012, 4.398], [-4.012, -8.024, 4.398], [-4.012, -4.012, 4.398], [-8.024, -12.035, 4.398], [0.0, 0.0, 4.398], [-10.023, -8.013, 5.697], [-1.991, -4.021, 5.709], [-6.03, -8.042, 5.689], [-6.032, -4.042, 5.679], [-10.038, -12.019, 5.683], [-5.999, -12.056, 5.708], [-6.006, -2.017, 7.186], [-6.142, -6.04, 7.251], [-10.033, -10.016, 7.251], [-6.0, -10.04, 7.257], [-1.901, -2.024, 7.287], [-2.008, -6.022, 7.291], [-4.0, -2.077, 8.688], [-4.107, -6.06, 8.717], [-8.016, -10.208, 8.799], [-4.002, -9.851, 8.842], [-7.9, -1.826, 8.844], [-8.072, -6.037, 8.88], [-8.161, -8.136, 9.904], [-4.025, -4.069, 9.919], [-11.938, -11.836, 10.077], [-3.937, -0.201, 10.095], [-4.12, -7.887, 10.211], [-8.082, -2.797, 11.034], [-2.002, -4.21, 11.106], [-1.894, -0.221, 11.325], [-10.003, -7.786, 11.366], [-5.998, -4.2, 11.383], [-8.144, -5.567, 11.396], [-6.346, -7.819, 11.405], [-5.924, -0.228, 11.445], [-0.856, -1.622, 13.217], [-7.469, -9.039, 13.244], [-8.826, -11.258, 13.242], [-6.254, -1.853, 13.254], [-4.774, -4.161, 13.341], [-4.79, -9.001, 13.351], [-3.582, -1.812, 13.349], [-8.925, -6.717, 13.358], [-3.598, -6.542, 13.369], [-6.219, -6.492, 13.37], [-11.56, -11.334, 13.381], [-2.195, -4.185, 13.427], [-7.605, -4.194, 13.427], [-10.206, -8.968, 13.442], [-6.174, -11.378, 13.462], [-7.557, -1.736, 15.372], [-2.18, -1.751, 15.389], [-4.888, -1.778, 15.389], [-6.195, -4.174, 15.424], [-10.194, -11.388, 15.424], [-7.553, -6.554, 15.424], [-6.19, -8.981, 15.43], [-2.199, -6.581, 15.436], [-8.819, -9.021, 15.432], [-4.853, -6.59, 15.444], [-7.578, -11.38, 15.437], [-3.555, -8.961, 15.46], [-8.878, -4.188, 15.465], [-3.556, -4.152, 15.47], [-4.804, -11.402, 15.467], [-6.876, -5.374, 17.49], [-2.854, -2.953, 17.488], [-6.881, -0.571, 17.471], [-6.865, -10.196, 17.489], [-2.859, -7.779, 17.503], [-9.541, -5.383, 17.506], [-5.512, -2.964, 17.482], [-1.515, -0.571, 17.489], [-9.538, -10.183, 17.491], [-5.522, -7.785, 17.499], [-4.194, -5.374, 17.514], [-8.197, -2.964, 17.49], [-4.19, -0.57, 17.49], [-4.189, -10.188, 17.518], [-8.203, -7.779, 17.498], [-6.198, -6.576, 19.557], [-2.186, -4.17, 19.558], [-6.197, -1.767, 19.548], [-6.196, -11.399, 19.556], [-10.208, -8.988, 19.56], [-3.541, -6.606, 19.569], [-7.554, -4.197, 19.559], [-3.545, -1.794, 19.559], [-11.56, -11.432, 19.56], [-7.554, -9.018, 19.556], [-4.844, -4.139, 19.565], [-0.826, -1.738, 19.558], [-8.85, -11.368, 19.554], [-4.842, -8.957, 19.569], [-8.848, -6.552, 19.567], [-3.542, -4.153, 21.64], [-7.553, -1.753, 21.635], [-7.554, -11.378, 21.633], [-3.539, -8.969, 21.638], [-7.55, -6.55, 21.642], [-4.84, -6.599, 21.642], [-8.85, -4.198, 21.641], [-4.843, -1.801, 21.638], [-4.838, -11.421, 21.635], [-8.848, -9.011, 21.637], [-10.207, -6.575, 21.646], [-6.198, -4.174, 21.649], [-2.186, -1.774, 21.64], [-10.206, -11.4, 21.641], [-6.198, -8.987, 21.642], [-6.878, -5.369, 23.716], [-2.865, -2.978, 23.705], [-6.87, -0.577, 23.691], [-6.873, -10.191, 23.692], [-2.871, -7.769, 23.69], [-9.527, -5.372, 23.708], [-5.514, -2.98, 23.715], [-1.499, -0.583, 23.689], [-9.533, -10.197, 23.693], [-5.524, -7.776, 23.695], [-4.193, -5.374, 23.719], [-8.2, -2.979, 23.718], [-4.188, -0.575, 23.704], [-4.191, -10.195, 23.705], [-8.205, -7.779, 23.706]]}, "structure_relaxed_in_r2scan": {"lattice_angstrom": [[-8.024, 0.0, 0.0], [-4.012, -12.035, 0.0], [-4.213, -4.185, 40.463]], "species": ["V", "V", "V", "V", "V", "Si", "Si", "Si", "Si", "Si", "Si", "Si", "Si", "Si", "Si", "Si", "Si", "Si", "Si", "Si", "Si", "Si", "Si", "V", "V", "V", "V", "Si", "Si", "V", "P", "P", "P", "P", "In", "In", "In", "In", "In", "In", "P", "P", "P", "P", "P", "P", "Al", "Al", "Al", "Al", "Al", "Al", "P", "P", "P", "P", "P", "P", "In", "In", "In", "In", "In", "In", "P", "P", "P", "P", "P", "P", "Al", "Al", "Al", "Al", "Al", "Al", "P", "P", "P", "P", "P", "P", "In", "In", "In", "In", "In", "In", "P", "P", "P", "P", "P", "P", "Al", "Al", "Al", "Al", "Al", "Al", "P", "P", "P", "P", "P", "P", "In", "In", "In", "In", "In", "In", "P", "P", "P", "P", "P", "P", "Al", "Al", "Al", "Al", "Al", "Al", "P", "P", "P", "P", "V", "P", "P", "Si", "Si", "Si", "V", "Si", "Si", "Si", "Si", "Si", "V", "Si", "V", "Si", "V", "V", "Si", "V", "Si", "V", "V", "Si", "V", "V", "Si", "Si", "Si", "Si", "Si", "Si", "Si", "Si", "Si", "Si", "Si", "Si", "Si", "Si", "Si", "Si", "Si", "V", "V", "V", "V", "V", "V", "V", "V", "V", "V", "Si", "Si", "Si", "Si", "Si", "Si", "Si", "Si", "Si", "Si", "Si", "Si", "Si", "Si", "Si", "Si", "Si", "Si", "Si", "Si", "V", "V", "V", "V", "V", "Si", "Si", "Si", "Si", "Si", "Si", "Si", "Si", "Si", "Si", "V", "V", "V", "V", "V"], "cartesian_positions_angstrom": [[-10.039, -7.262, -14.689], [-6.005, -4.76, -14.689], [-6.017, 0.006, -14.662], [-6.01, -9.621, -14.645], [-2.01, -2.402, -14.645], [-3.344, -4.797, -14.655], [-4.675, -7.226, -14.656], [-7.386, -7.307, -14.657], [-8.659, -4.717, -14.657], [-3.343, -9.656, -14.639], [-4.678, -2.368, -14.639], [-8.672, -9.576, -14.64], [-7.373, -2.446, -14.64], [-3.377, -0.041, -14.618], [-4.644, -11.982, -14.619], [-4.697, -5.027, -12.647], [-3.324, -6.997, -12.647], [-7.317, -5.043, -12.644], [-8.727, -6.981, -12.644], [-4.643, -9.929, -12.598], [-3.379, -2.094, -12.598], [-7.386, -9.963, -12.586], [-8.659, -2.059, -12.585], [-1.992, -4.872, -12.608], [-6.029, -7.152, -12.61], [-10.022, -9.754, -12.591], [-6.022, -2.27, -12.592], [-11.314, -12.023, -12.472], [-4.731, 0.001, -12.471], [-6.016, -12.029, -12.494], [-8.056, -3.626, -11.114], [-7.988, -8.398, -11.114], [-4.0, -3.621, -11.083], [-4.02, -8.403, -11.082], [-6.007, -6.22, -9.981], [-2.014, -5.805, -9.981], [-5.999, -10.551, -9.905], [-6.018, -1.791, -9.865], [-10.027, -10.235, -9.865], [-2.023, -1.476, -9.904], [-8.023, -6.015, -8.364], [-4.011, -6.015, -8.349], [-7.988, -10.1, -8.283], [-8.057, -1.931, -8.283], [-4.03, -10.112, -8.266], [-3.992, -1.919, -8.265], [-8.026, -4.004, -7.043], [-8.02, -8.027, -7.043], [-4.014, -3.999, -7.035], [-4.008, -8.032, -7.036], [-8.02, -0.006, -6.912], [-8.027, -12.025, -6.911], [-10.024, -8.032, -5.72], [-2.006, -4.013, -5.717], [-6.016, -8.022, -5.717], [-6.022, -4.002, -5.72], [-10.029, -12.035, -5.645], [-6.017, -12.035, -5.644], [-10.03, -10.03, -4.14], [-2.006, -6.018, -4.14], [-6.018, -10.03, -4.14], [-6.018, -6.018, -4.14], [-6.018, -2.006, -4.14], [-2.006, -2.006, -4.14], [-8.024, -10.03, -2.588], [-8.024, -6.018, -2.588], [-4.012, -10.03, -2.588], [-4.012, -6.018, -2.588], [-4.012, -2.006, -2.588], [-8.024, -2.006, -2.588], [-8.024, -8.024, -1.294], [-8.024, -4.012, -1.294], [-4.012, -8.024, -1.294], [-4.012, -4.012, -1.294], [-8.024, -12.035, -1.294], [0.0, 0.0, -1.294], [-10.03, -8.024, 0.0], [-2.006, -4.012, 0.0], [-6.018, -8.024, 0.0], [-6.018, -4.012, 0.0], [-10.03, -12.035, 0.0], [-6.018, -12.035, 0.0], [-10.03, -10.03, 1.552], [-2.006, -6.018, 1.552], [-6.018, -10.03, 1.552], [-6.018, -6.018, 1.552], [-6.018, -2.006, 1.552], [-2.006, -2.006, 1.552], [-8.024, -10.03, 3.104], [-8.024, -6.018, 3.104], [-4.012, -10.03, 3.104], [-4.012, -6.018, 3.104], [-4.012, -2.006, 3.104], [-8.024, -2.006, 3.104], [-8.024, -8.024, 4.398], [-8.024, -4.012, 4.398], [-4.012, -8.024, 4.398], [-4.012, -4.012, 4.398], [-8.024, -12.035, 4.398], [0.0, 0.0, 4.398], [-10.015, -8.012, 5.696], [-1.982, -4.027, 5.727], [-6.028, -8.021, 5.695], [-6.032, -4.025, 5.682], [-10.036, -12.028, 5.686], [-6.004, -12.046, 5.711], [-6.041, -2.016, 7.202], [-6.093, -6.015, 7.252], [-10.004, -10.022, 7.231], [-5.987, -10.024, 7.244], [-1.951, -2.017, 7.283], [-1.913, -6.039, 7.304], [-4.04, -2.057, 8.709], [-4.029, -6.006, 8.682], [-8.001, -10.203, 8.79], [-3.97, -9.821, 8.805], [-7.959, -1.8, 8.838], [-7.979, -6.099, 8.923], [-7.952, -8.197, 9.995], [-4.043, -4.044, 9.935], [-11.998, -11.8, 10.024], [-3.986, -0.167, 10.086], [-3.954, -7.836, 10.13], [-8.053, -2.746, 11.036], [-1.994, -4.178, 11.114], [-1.946, -0.183, 11.292], [-9.88, -7.689, 11.342], [-6.016, -4.199, 11.389], [-8.164, -5.515, 11.407], [-6.014, -7.954, 11.427], [-6.008, -0.131, 11.435], [-0.851, -1.625, 13.212], [-7.544, -9.058, 13.363], [-8.839, -11.316, 13.274], [-6.282, -1.842, 13.24], [-4.819, -4.111, 13.351], [-4.838, -9.06, 13.215], [-3.653, -1.768, 13.339], [-8.889, -6.723, 13.34], [-3.63, -6.434, 13.368], [-6.24, -6.468, 13.337], [-11.59, -11.358, 13.381], [-2.224, -4.173, 13.421], [-7.621, -4.186, 13.446], [-10.194, -8.991, 13.38], [-6.22, -11.388, 13.441], [-7.58, -1.727, 15.373], [-2.218, -1.757, 15.362], [-4.904, -1.795, 15.395], [-6.217, -4.181, 15.439], [-10.231, -11.371, 15.424], [-7.567, -6.533, 15.428], [-6.195, -9.01, 15.426], [-2.21, -6.589, 15.418], [-8.867, -9.038, 15.443], [-4.869, -6.643, 15.426], [-7.601, -11.386, 15.449], [-3.581, -8.938, 15.408], [-8.909, -4.213, 15.461], [-3.586, -4.136, 15.467], [-4.85, -11.421, 15.459], [-6.908, -5.386, 17.5], [-2.891, -2.956, 17.494], [-6.911, -0.579, 17.48], [-6.904, -10.195, 17.492], [-2.894, -7.796, 17.497], [-9.551, -5.396, 17.507], [-5.523, -2.964, 17.492], [-1.534, -0.583, 17.495], [-9.547, -10.196, 17.496], [-5.538, -7.788, 17.504], [-4.226, -5.385, 17.505], [-8.216, -2.962, 17.485], [-4.22, -0.577, 17.502], [-4.21, -10.188, 17.504], [-8.223, -7.781, 17.501], [-6.217, -6.579, 19.58], [-2.209, -4.18, 19.57], [-6.221, -1.772, 19.572], [-6.22, -11.402, 19.569], [-10.228, -8.997, 19.574], [-3.568, -6.629, 19.572], [-7.589, -4.217, 19.568], [-3.576, -1.82, 19.575], [-11.594, -11.449, 19.566], [-7.587, -9.042, 19.57], [-4.855, -4.135, 19.573], [-0.842, -1.731, 19.568], [-8.865, -11.354, 19.569], [-4.851, -8.951, 19.575], [-8.858, -6.542, 19.577], [-3.567, -4.134, 21.665], [-7.587, -1.742, 21.666], [-7.581, -11.363, 21.664], [-3.569, -8.958, 21.665], [-7.578, -6.54, 21.673], [-4.848, -6.616, 21.668], [-8.869, -4.221, 21.665], [-4.86, -1.815, 21.668], [-4.853, -11.437, 21.66], [-8.866, -9.031, 21.666], [-10.225, -6.583, 21.663], [-6.219, -4.179, 21.665], [-2.21, -1.773, 21.66], [-10.229, -11.406, 21.658], [-6.22, -8.987, 21.659], [-6.908, -5.367, 23.756], [-2.896, -2.976, 23.741], [-6.9, -0.58, 23.73], [-6.903, -10.189, 23.737], [-2.906, -7.775, 23.721], [-9.537, -5.379, 23.742], [-5.525, -2.989, 23.755], [-1.504, -0.583, 23.719], [-9.544, -10.206, 23.738], [-5.534, -7.778, 23.73], [-4.21, -5.369, 23.75], [-8.223, -2.988, 23.75], [-4.207, -0.573, 23.742], [-4.212, -10.198, 23.744], [-8.228, -7.786, 23.743]]}}], "notes_on_the_results": {"notes": ["in cell 1 the two interfaces together are rich in the semiconductor's anions, as the search could choose among a face's endings and add atoms; a real contact with fewer to draw on could have another barrier", "the search could add or remove atoms at the chemical potentials given, as if from a reservoir, and the interface energy includes what that gained; had the two crystals been their only source, with pure elements left over or the alloy's proportions shifted, the same cells would give 1.61 J/m², or less if those elements reacted in turn", "along (001) this ordered alloy is a stack of pure planes, and the search tried only three of each face's four endings, so which parent compound's layer meets the contact, and a surplus of up to a plane, may come from that limit or from only a slight preference"]}, "run_times": ["structure search with the learned potential PET-MAD (221 atoms): 798 s on 16 vCPUs (Intel Xeon).", "r²SCAN relaxation in our DFT code (221 atoms): 854 s on 16 vCPUs (AMD EPYC).", "r²SCAN single point in our DFT code (221 atoms): 1,423 s on 16 vCPUs (AMD EPYC)."]}